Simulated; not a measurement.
{"material": "amorphous SiO₂/largely crystalline HfO₂ with an oxide layer of 50% Eu and 50% Zr", "family": "dipole layers between amorphous silica and largely crystalline hafnia", "design": {"dopant": "Zr", "codopant": "Eu", "share": 50}, "added_cations_1e14_per_cm2": {"Eu": 3.63, "Zr": 3.63}, "method": "Learned potentials made this structure. NEP89 quenched the two films, and PET-MAD relaxed them, and then, with every mass set to 25 u, melted the middle of the stack at 5000 K, held it at 3200 K for 4.5 ps, cooled it to 1400 K in 9 ps and then to 100 K, and relaxed it. r²SCAN in VASP at 420 eV (PAW, Γ point, dipole correction) then relaxed it for up to 12 steps, towards 0.12 eV/Å. Atoms tagged 0 stayed where the potentials put them, and those tagged 2 moved as one body. A threshold shift is the vacuum step of a blank, which is the same stack with a layer of HfO₂, less this stack's. The learned potential is poor for open 4f shells, so it melted Y in place of Eu, and only the DFT relaxation tells the two apart. There Eu is trivalent, with its 4f electrons held in the core, so their levels are left out of the gap. Our DFT code has no PAW file of Eu, Gd or Yb with 4f in the core, so VASP calculated these cells. The undoped ones are our DFT code's.", "check_against_measurements": "This method missed its check: for six elements, differences between mean shifts were 0.32 V off, where 0.25 was allowed and predicting no change gives 0.44. That supports a large change's direction, and not its size. The other quantities are unchecked. No measured shift was compared for Eu. No measured shift was compared for Zr.", "limits": "There is no silicon channel, gate metal or fixed charge, and the layer was put at the interface by hand. The potentials have no explicit long-range electrostatics. PET-MAD's energies favour large dipoles more than r²SCAN's do, so it probably exaggerates differences between layers. The slab's free faces can set its gap. The melt's height is fixed by an assumed volume for each oxide, which the added thickness mostly repeats.", "note": "This is one small glass. Its step scatters from glass to glass by 0.6 to 1.2 V, depending on the layer, so only the mean of many is a prediction. A state's shares are of its weight inside VASP's PAW spheres, and another division would give other shares.", "zero_of_the_shifts": "The blank only adds HfO₂ to HfO₂, which should shift nothing, yet its vacuum step lies 0.26 ± 0.05 V from that of the stack with no layer, for an unknown cause. So the zero of these shifts is unsure by about that much, and those from the blank were mostly more negative than the measured ones.", "threshold_shift_of_all_cells_V": {"mean": -0.274, "standard_error": 0.07, "cells": 127, "mean_from_the_stack_with_no_layer": -0.013}, "r2SCAN": {"vacuum_step_hafnia_less_silica_eV": -1.542, "slab_gap_eV": 4.171, "highest_filled_state_shares": {"Si": 0.0, "O": 0.95, "Hf": 0.02, "Eu": 0.01, "Zr": 0.01}, "lowest_empty_state_shares": {"Si": 0.0, "O": 0.15, "Hf": 0.82, "Eu": 0.01, "Zr": 0.02}, "threshold_shift_V": -0.151, "largest_force_left_eV_per_angstrom": 0.128, "dopants": {"Eu": {"effective_coordination_number": 5.83, "oxygen_bond_angstrom": 2.353, "share_of_its_oxygens_on_Si": 0.47, "share_of_its_oxygens_on_Hf": 0.47}, "Zr": {"effective_coordination_number": 4.94, "oxygen_bond_angstrom": 2.057, "share_of_its_oxygens_on_Si": 0.33, "share_of_its_oxygens_on_Hf": 0.61}}, "Si_O_Si_bridges": 43, "oxygens_on_one_Si": 11, "O_O_bonds": 0}, "structure_from_the_learned_potentials": {"cell_angstrom": [10.5, 10.5, 29.0], "elements": "Si O O O O O Si O O O O O Si Si O Si O O O Si O O O Si O Si Si Si O O Si Si O Si Si Si O O O Si Si O Si O O Si O O O O O Si O Si O O O O Si O Si O Si O O O O O O O O O O O O O O O Hf Hf O O O O O Hf Hf Hf Hf O O O O O O O Hf O Hf Hf O Hf O Hf Hf O O O O O Hf O O O O O O Hf O O O Hf O O Hf Hf O Hf O O Hf O Hf Hf O Hf O O O O O O Hf Hf O O Eu Eu O Eu O O O O O Eu Zr Zr O O O Zr O O Zr O", "tags": "1101111100111111100001001000011101100010000010000010101010100010111001111112221212212121112122112122222122211121121221121211111222122122111222111111111111111111111111", "positions_angstrom": [[0.358, 2.316, 11.566], [9.987, 1.972, 15.443], [5.498, 1.942, 7.644], [5.502, 8.317, 11.86], [7.582, 1.719, 12.983], [3.735, 7.47, 10.027], [2.494, 6.777, 9.269], [3.645, 4.681, 11.826], [8.62, 5.064, 6.544], [3.021, 6.167, 7.85], [3.828, 0.538, 12.326], [7.644, 3.399, 10.742], [4.984, 8.453, 10.346], [6.823, 2.524, 11.845], [1.899, 5.663, 10.244], [7.232, 10.326, 15.777], [6.089, 5.499, 10.897], [2.45, 4.68, 5.641], [6.457, 4.384, 7.873], [3.416, 8.642, 6.105], [3.221, 0.674, 7.284], [8.144, 5.666, 9.196], [1.993, 8.897, 6.901], [6.089, 3.212, 6.821], [8.309, 3.554, 14.65], [8.752, 9.887, 7.166], [2.376, 6.126, 6.335], [6.188, 8.374, 7.656], [5.011, 3.895, 5.818], [3.696, 1.781, 9.776], [2.09, 5.098, 11.724], [4.454, 0.824, 10.869], [9.232, 0.253, 5.866], [7.686, 5.061, 10.645], [8.772, 1.969, 14.143], [0.744, 7.982, 7.427], [3.233, 3.182, 7.636], [9.786, 8.64, 7.338], [1.178, 7.693, 8.962], [7.53, 5.58, 7.66], [8.826, 3.444, 6.445], [0.48, 1.343, 7.484], [0.002, 1.269, 5.924], [3.533, 9.895, 5.074], [1.524, 5.987, 12.957], [3.462, 3.5, 6.037], [7.404, 2.807, 5.974], [4.726, 8.61, 7.038], [8.807, 0.345, 8.485], [3.287, 2.171, 5.13], [5.942, 3.641, 12.711], [3.953, 1.818, 8.185], [1.461, 1.252, 11.994], [2.821, 0.724, 5.677], [1.013, 3.829, 11.669], [9.991, 2.781, 5.517], [5.909, 1.476, 11.05], [9.069, 2.975, 7.987], [5.185, 4.984, 12.138], [6.768, 6.92, 7.238], [9.789, 1.638, 8.544], [0.836, 6.633, 6.497], [2.574, 1.166, 13.186], [7.237, 9.408, 6.992], [4.456, 9.945, 10.064], [10.28, 1.943, 10.094], [9.866, 2.465, 12.875], [3.229, 7.18, 5.424], [1.272, 0.677, 5.163], [8.624, 5.504, 11.876], [2.872, 1.793, 16.485], [6.18, 8.312, 9.266], [3.643, 8.871, 20.293], [8.949, 5.298, 20.253], [8.938, 1.873, 20.241], [10.075, 5.352, 23.876], [2.018, 5.358, 23.916], [7.586, 3.61, 22.108], [2.503, 1.815, 18.516], [0.87, 0.103, 23.496], [0.968, 8.862, 19.972], [10.112, 3.602, 21.919], [2.019, 8.852, 23.916], [9.071, 3.584, 18.135], [4.819, 5.364, 23.857], [10.25, 0.079, 19.758], [3.45, 8.857, 22.381], [10.392, 3.59, 19.807], [2.48, 5.443, 18.464], [1.193, 3.881, 14.875], [4.821, 1.864, 23.859], [9.042, 8.874, 20.27], [10.112, 7.104, 21.92], [4.861, 7.109, 21.899], [3.852, 10.49, 18.187], [6.246, 1.555, 19.773], [8.703, 5.36, 22.404], [3.82, 8.124, 14.597], [8.702, 1.86, 22.403], [0.87, 7.105, 23.498], [7.588, 7.112, 22.108], [6.111, 0.112, 23.491], [4.82, 8.862, 23.855], [2.373, 8.799, 18.533], [0.871, 3.604, 23.498], [2.332, 0.104, 22.098], [4.86, 3.607, 21.903], [1.004, 1.912, 19.945], [7.903, 9.052, 16.482], [3.716, 5.317, 20.227], [6.112, 3.611, 23.491], [6.541, 3.539, 18.347], [6.189, 5.574, 19.736], [7.26, 5.362, 23.92], [3.743, 1.853, 20.189], [2.334, 3.607, 22.101], [10.075, 8.86, 23.875], [3.119, 3.531, 15.548], [5.084, 3.989, 15.504], [2.021, 1.854, 23.915], [3.671, 3.628, 18.291], [6.112, 7.112, 23.488], [3.754, 7.153, 18.323], [2.65, 5.442, 16.388], [5.029, 7.211, 19.849], [7.745, 5.198, 18.561], [6.749, 0.94, 16.85], [3.451, 1.857, 22.384], [7.262, 1.863, 23.926], [7.584, 0.114, 22.109], [5.054, 3.588, 19.739], [7.259, 8.863, 23.921], [3.45, 5.359, 22.383], [8.7, 7.271, 16.102], [2.331, 7.107, 22.096], [8.702, 8.863, 22.402], [1.186, 7.107, 18.176], [0.968, 5.303, 19.893], [2.197, 8.984, 16.5], [4.859, 0.11, 21.902], [10.079, 1.854, 23.872], [10.11, 0.1, 21.916], [10.232, 7.186, 19.75], [5.071, 10.442, 19.816], [8.422, 0.416, 14.798], [8.963, 6.867, 18.133], [10.084, 4.85, 13.296], [3.76, 10.256, 15.766], [6.127, 8.814, 19.492], [0.142, 10.354, 16.125], [5.302, 5.921, 13.454], [9.913, 5.648, 15.43], [7.364, 5.557, 16.609], [1.14, 3.577, 17.887], [9.253, 0.47, 18.022], [1.844, 7.162, 15.262], [10.33, 3.788, 16.261], [7.736, 1.813, 18.436], [10.339, 8.275, 15.447], [3.176, 2.529, 13.801], [5.912, 9.821, 14.922], [5.586, 8.017, 13.809], [2.071, 0.176, 14.362], [7.244, 7.032, 14.603], [6.631, 4.871, 14.857], [1.247, 0.134, 18.187]]}, "structure_after_r2SCAN": {"cell_angstrom": [10.5, 10.5, 29.0], "elements": "Si O O O O O Si O O O O O Si Si O Si O O O Si O O O Si O Si Si Si O O Si Si O Si Si Si O O O Si Si O Si O O Si O O O O O Si O Si O O O O Si O Si O Si O O O O O O O O O O O O O O O Hf Hf O O O O O Hf Hf Hf Hf O O O O O O O Hf O Hf Hf O Hf O Hf Hf O O O O O Hf O O O O O O Hf O O O Hf O O Hf Hf O Hf O O Hf O Hf Hf O Hf O O O O O O Hf Hf O O Eu Eu O Eu O O O O O Eu Zr Zr O O O Zr O O Zr O", "tags": "1101111100111111100001001000011101100010000010000010101010100010111001111112221212212121112122112122222122211121121221121211111222122122111222111111111111111111111111", "positions_angstrom": [[0.431, 2.198, 11.515], [10.005, 1.823, 15.309], [5.498, 1.942, 7.644], [5.492, 8.246, 11.8], [7.642, 1.584, 12.829], [3.711, 7.403, 10.038], [2.466, 6.746, 9.262], [3.657, 4.502, 11.656], [8.62, 5.064, 6.544], [3.021, 6.167, 7.85], [3.957, 0.492, 12.284], [7.711, 3.33, 10.647], [4.952, 8.403, 10.306], [6.883, 2.396, 11.697], [1.854, 5.599, 10.184], [7.257, 10.158, 15.599], [6.074, 5.371, 10.783], [2.45, 4.68, 5.641], [6.457, 4.384, 7.873], [3.416, 8.642, 6.105], [3.221, 0.674, 7.284], [8.178, 5.654, 9.17], [1.993, 8.897, 6.901], [6.089, 3.212, 6.821], [8.32, 3.394, 14.538], [8.752, 9.887, 7.166], [2.376, 6.126, 6.335], [6.188, 8.374, 7.656], [5.011, 3.895, 5.818], [3.716, 1.761, 9.775], [2.119, 4.973, 11.628], [4.505, 0.757, 10.796], [9.232, 0.253, 5.866], [7.685, 4.996, 10.576], [8.805, 1.82, 14.017], [0.744, 7.982, 7.427], [3.233, 3.182, 7.636], [9.786, 8.64, 7.338], [1.173, 7.692, 8.965], [7.53, 5.58, 7.66], [8.826, 3.444, 6.445], [0.48, 1.343, 7.484], [0.002, 1.269, 5.924], [3.533, 9.895, 5.074], [1.596, 5.861, 12.877], [3.462, 3.5, 6.037], [7.404, 2.807, 5.974], [4.726, 8.61, 7.038], [8.807, 0.345, 8.485], [3.287, 2.171, 5.13], [5.949, 3.469, 12.562], [3.953, 1.818, 8.185], [1.557, 1.144, 11.889], [2.821, 0.724, 5.677], [1.053, 3.713, 11.593], [9.991, 2.781, 5.517], [6.002, 1.345, 10.864], [9.069, 2.975, 7.987], [5.182, 4.816, 12.011], [6.768, 6.92, 7.238], [9.789, 1.638, 8.544], [0.836, 6.633, 6.497], [2.645, 1.039, 13.103], [7.237, 9.408, 6.992], [4.393, 9.88, 9.999], [10.307, 1.869, 10.069], [9.925, 2.33, 12.796], [3.229, 7.18, 5.424], [1.272, 0.677, 5.163], [8.557, 5.469, 11.833], [2.742, 1.573, 16.375], [6.175, 8.288, 9.259], [3.605, 8.672, 20.131], [8.892, 5.073, 20.093], [8.89, 1.672, 20.076], [10.031, 5.139, 23.696], [1.974, 5.145, 23.735], [7.542, 3.397, 21.927], [2.438, 1.605, 18.399], [0.826, -0.111, 23.316], [0.918, 8.642, 19.816], [10.069, 3.388, 21.738], [1.976, 8.638, 23.735], [9.03, 3.393, 17.975], [4.776, 5.151, 23.677], [10.196, -0.139, 19.599], [3.407, 8.643, 22.2], [10.341, 3.388, 19.651], [2.439, 5.254, 18.346], [1.226, 3.746, 14.821], [4.778, 1.65, 23.678], [8.998, 8.664, 20.101], [10.068, 6.891, 21.739], [4.817, 6.895, 21.718], [3.811, 10.309, 18.057], [6.203, 1.33, 19.579], [8.659, 5.146, 22.223], [3.906, 7.911, 14.573], [8.659, 1.646, 22.222], [0.827, 6.891, 23.317], [7.544, 6.898, 21.927], [6.067, -0.101, 23.31], [4.776, 8.648, 23.674], [2.336, 8.597, 18.397], [0.828, 3.39, 23.317], [2.288, -0.109, 21.917], [4.816, 3.394, 21.722], [0.948, 1.715, 19.808], [7.847, 8.855, 16.323], [3.675, 5.094, 20.058], [6.069, 3.398, 23.31], [6.511, 3.349, 18.226], [6.132, 5.401, 19.534], [7.216, 5.148, 23.74], [3.704, 1.662, 20.034], [2.291, 3.394, 21.92], [10.032, 8.647, 23.694], [3.112, 3.35, 15.545], [5.078, 3.8, 15.397], [1.978, 1.64, 23.735], [3.645, 3.408, 18.099], [6.069, 6.898, 23.307], [3.706, 6.959, 18.183], [2.673, 5.243, 16.319], [4.994, 7.027, 19.68], [7.706, 5.002, 18.404], [6.715, 0.773, 16.65], [3.408, 1.643, 22.203], [7.219, 1.65, 23.745], [7.541, -0.1, 21.928], [5.003, 3.394, 19.562], [7.216, 8.65, 23.741], [3.407, 5.146, 22.202], [8.683, 7.096, 15.98], [2.288, 6.894, 21.916], [8.659, 8.649, 22.221], [1.164, 6.907, 18.023], [0.906, 5.107, 19.739], [2.195, 8.826, 16.379], [4.815, -0.104, 21.722], [10.036, 1.64, 23.691], [10.067, -0.113, 21.736], [10.2, 6.98, 19.587], [5.029, 10.243, 19.661], [8.454, 0.259, 14.646], [8.942, 6.657, 17.992], [10.075, 4.765, 13.195], [3.845, 10.096, 15.661], [6.066, 8.623, 19.303], [0.235, 10.195, 15.948], [5.284, 5.736, 13.335], [9.918, 5.494, 15.358], [7.327, 5.38, 16.474], [1.107, 3.384, 17.787], [9.222, 0.277, 17.872], [1.846, 6.956, 15.14], [10.304, 3.619, 16.149], [7.703, 1.616, 18.268], [10.308, 8.091, 15.324], [3.192, 2.389, 13.78], [5.972, 9.669, 14.697], [5.637, 7.833, 13.712], [2.12, -0.015, 14.209], [7.288, 6.811, 14.456], [6.616, 4.68, 14.722], [1.22, -0.081, 18.105]]}, "run_times": ["melt and quench of 2 cells with the learned potential PET-MAD, 64 runs (166 atoms): 3,130 to 5,239 s each on 4 vCPUs (AMD EPYC, Intel Xeon).", "r²SCAN relaxation in VASP, 128 runs (166 atoms): 823 to 12,157 s each on 16 vCPUs (AMD EPYC, Intel Xeon).", "HSE06 single point in VASP, 4 runs (166 atoms): 1,653 to 2,322 s each on 16 vCPUs (AMD EPYC, Intel Xeon)."]}